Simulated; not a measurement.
{"formula": "Ba2Si5N8", "space_group": "Pmn2_1", "property": "point defect", "of": {"defect": "N on Si's site", "site": ["Si", "2a", 0, 0.9475, 0.6903]}, "method": {"name": "DD-RSH-CAM supercell at one k-point, with the atoms held where r²SCAN left them after a search in PBEsol, and corrected for its size", "program": "VASP 6.6.1, with our DFT code for the band gap and the permittivities, and pydefect 0.10.1 for the correction"}, "notes": ["Only the nearest neighbours are listed, so longer bonds may be left out.", "The remaining notes are on the crystal's structure and ground state.", "The gap in r²SCAN is typically 20 to 30% too narrow, by our tests."], "values": {"host_band_gap_eV": 4.91, "stable_charges": [1, 0, -1], "further_charges_may_be_stable": true, "transition_levels": [{"charges": "+1/0", "above_valence_band_eV": 1.39, "below_conduction_band_eV": 3.52}, {"charges": "0/-1", "above_valence_band_eV": 3.77, "below_conduction_band_eV": 1.14}]}, "structure": {"cell": {"a": 5.784, "b": 6.968, "c": 9.387}, "sites": [["Ba", "2a", 0, 0.1201, 0], ["Ba", "2a", 0, 0.1442, 0.3676], ["Si", "2a", 0, 0.5804, 0.9072], ["Si", "2a", 0, 0.6001, 0.4712], ["Si", "2a", 0, 0.9475, 0.6903], ["Si", "4b", 0.2493, 0.6639, 0.1887], ["N", "2a", 0, 0.4235, 0.6031], ["N", "2a", 0, 0.5818, 0.0973], ["N", "2a", 0, 0.8014, 0.8386], ["N", "2a", 0, 0.8242, 0.5327], ["N", "4b", 0.2383, 0.0947, 0.6982], ["N", "4b", 0.2469, 0.554, 0.3611]], "relaxed_in": "r²SCAN", "starting_structure": "a calculated one from the Materials Project"}, "ground_state": {"method": "r²SCAN", "program": "our DFT code", "energy_above_hull_meV_per_atom": 0, "magnetic_order": "none"}, "notes_on_the_results": {"notes": ["Charges from +1 to −1 were calculated, in a supercell of 120 atoms whose images lie 11.7 Å apart. There, at one mean-value k-point, away from Γ, VASP relaxed 13 defect structures with PBEsol, and then, with r²SCAN, the best at each charge that the defect held. A relaxation stops, often at its first step in the second functional, once it is predicted to gain under 4 meV more in the first or 8 meV in the second, and that gain is counted. One that runs out of steps may have up to 50 meV left. The size correction (after Kumagai and Oba) uses a static permittivity of 10.2 to 12.2 by axis. Of three sites it is on the one that is lowest at a charge of +1, by 0.10 and 0.59 eV in PBEsol. Its other charges were started only there, and on another site its levels may differ. Of the four sites that Si has, only three were calculated.", "VASP then ran DD-RSH-CAM on three of the defect's structures and on the perfect cell, with the atoms held. Those are the states that were stable in r²SCAN or might become so, and the hybrid hasn't tested any other charge. The valence-band top is the perfect cell's highest level, moved by r²SCAN's step from its k-point to the true top, and the gap of 4.9 eV is DD-RSH-CAM's by our DFT code. DD-RSH-CAM's share of exact exchange falls from 100% at short range to 22% at long range, which is the inverse of the crystal's electronic permittivity, and is half way between at 0.3 Å.", "As the Fermi level rises through the gap, the defect's charge seems to go from +1 to 0, then −1. (+1/0) lies 1.39 eV above the valence-band top and 3.52 eV below the conduction-band bottom. (0/−1) lies 3.77 eV above the valence-band top and 1.14 eV below the conduction-band bottom.", "Counting from the valence-band top, the study from r²SCAN's energies, in HSE06's gap of 4.1 eV, has (+1/0) at 1.05 eV; (0/−1) at 3.11 eV. That puts (+1/0) 3.07 eV and (0/−1) 1.02 eV below HSE06's conduction-band bottom.", "At a charge of +1, it has 4 N at 1.48 to 1.57 Å, where Si had 4 N at 1.72 Å. At a charge of 0, with one unpaired electron and 63% of the atoms' spin on one N, it has 3 N at 1.39 Å, where Si had 4 N at 1.72 Å (of which 1 N is now 2.65 Å away), and lies 0.7 Å off the site. At a charge of −1, it has 3 N at 1.47 to 1.55 Å, where Si had 4 N at 1.72 Å (of which 1 N is now 2.95 Å away), and lies 1.0 Å off the site.", "The study in r²SCAN has these doubts, which the hybrid hasn't tested. A separate search, for the crystal's doping limits, found this defect lower, with a formation energy at the valence-band top of 5.17 eV at a charge of +4, 5.87 eV at +3, 6.96 eV at +2, 9.56 eV at −1, 11.51 eV at −2, 15.55 eV at −3, 19.66 eV at −4 and 24.58 eV at −5, though perhaps on another site. So a stable charge or a level may be missing or wrong here."], "on_the_method": {"known_error": "This sort of defect wasn't checked systematically, but donors' levels deeper than 0.1 eV were 0.4 eV from measured ones on average, and anion vacancies' 0.2 eV."}}, "run_times": {"this_property": ["Our DFT code, r²SCAN DFPT permittivity and Born charges with their ground state (30 atoms, 24 k-points, further k-points of its own for the field's response): 30 s on 16 vCPUs (AMD EPYC).", "Our DFT code, RPA@r²SCAN dielectric matrix at one q-point with its ground state (30 atoms, 2 k-points, 1,578 empty bands, 150 eV screening cutoff): 57 s on 16 vCPUs (AMD EPYC).", "Our DFT code, DD-RSH-CAM single point (30 atoms, 18 k-points): 99 s on 16 vCPUs (AMD EPYC).", "Our DFT code, DD-RSH-CAM's screened stand-in single point with band energies (30 atoms, 18 k-points, bands at 2 k-points): 1.9 min on 16 vCPUs (AMD EPYC).", "Our DFT code, r²SCAN single point (30 atoms, 24 k-points): 14 s on 4 vCPUs (AMD EPYC).", "Our DFT code, HSE06 single point with band energies (30 atoms, 18 k-points, bands at 2 k-points): 1.9 min on 16 vCPUs (AMD EPYC).", "Our DFT code, r²SCAN single point with band energies (30 atoms, 75 k-points, bands at 4 k-points): 9 s on 16 vCPUs (AMD EPYC).", "Our DFT code, r²SCAN DFPT Γ-point phonons, permittivity and Born charges with their ground state (30 atoms, 24 k-points, further k-points of its own for the field's response): 82 s on 16 vCPUs (AMD EPYC).", "pydefect, finite-size charge corrections, 14 runs: 2 to 3 s each on 4 vCPUs, summing to 36 s.", "Its runs, timed or not, include those on the perfect crystal, and the semilocal search for the defect's structures."]}}